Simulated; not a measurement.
{"formula": "SnCl2", "space_group": "Pnma", "property": "relaxed structure and ground state", "method": {"name": "AM05", "program": "VASP 6.6.1", "in_general": "The crystal is relaxed with density functional theory in VASP, a plane-wave PAW code, using AM05, a GGA functional, with spin. DFT starts from a learned potential's guess (PET-MAD or PET-OMat) where that lies near the starting structure, and from the starting structure too where the guess goes far. A few collinear magnetic orders are tried wherever a moment survives, and the relaxation keeps the starting symmetry unless such an order lowers it. All this is at 0 K, for perfectly ordered crystals, without zero-point energy, spin–orbit coupling, a Hubbard U or long-range dispersion forces. VASP gives the energies, forces and stresses, and our own optimiser moves the atoms and the cell, with the stress corrected for the finite cutoff."}, "caution": "Some of these results are doubtful; see the notes after them.", "values": {"volume_Å3_per_atom": 45.0, "density_g_per_cm3": 2.33, "band_gap_eV": 2.88, "least_direct_gap_eV": 3.0, "magnetic_order": "none"}, "structure": {"cell": {"a": 7.981, "b": 4.175, "c": 16.208}, "sites": [["Sn", "4c", 0.2319, 0.25, 0.0155], ["Cl", "4c", -0.0086, 0.25, 0.9095], ["Cl", "4c", 0.1404, 0.25, 0.4278]], "relaxed_in": "AM05", "starting_structure": "a measured one from the Crystallography Open Database", "before_relaxation": {"space_group": "Pnma", "cell": {"a": 7.793, "b": 4.43, "c": 9.207}, "sites": [["Sn", "4c", 0.231, 0.25, 0.074], ["Cl", "4c", 0.022, 0.25, 0.845], ["Cl", "4c", 0.144, 0.25, 0.425]]}}, "measured": ["The calculation began from the structure of COD 2310517 (Acta Crystallographica 14, 1002, 1961)."], "notes_on_the_results": {"notes": ["Relaxed SnCl₂: space group Pnma, 12 atoms in the primitive cell, 45.00 Å³ per atom, 2.33 g/cm³", "Neighbours: Sn has 5 Cl (1 at 2.58, 2 at 2.72 and 2 at 3.00 Å) [1 more Cl at 3.39 Å]. Cl1 has 3 Sn (1 at 2.58 and 2 at 3.00 Å). Cl2 has 2 Sn at 2.72 Å (100° apart).", "The strongest bonds, judged by their lengths, form chains, and the shortest contact between those is Sn–Cl at 3.00 Å.", "DFT ends in this structure from a learned potential's guess, which lay near the starting structure.", "Elemental Cl couldn't be calculated in AM05, so there is no formation energy.", "Magnetism: no moments survive from a start with parallel spins.", "Band gap (AM05): 2.88 eV, indirect, from the zone-boundary point k = (0.5, 0, 0) to Γ. The least direct gap is 3.00 eV, at Γ. Here k is in the reciprocal axes of the conventional cell."], "on_the_method": {"caveats": ["Its layers, chains or molecules are all but unbound in this functional, so its volume probably depends on where the relaxation stopped."]}}, "run_times": {"this_calculation": ["VASP, AM05 single point (12 atoms, 16 k-points, spin-polarised, light settings): 42 s on 16 vCPUs (Intel Xeon).", "The learned potential PET-OMat, finite-difference Hessian to precondition DFT's relaxation, 4 runs (12 atoms): 9 to 11 s each on 4 vCPUs (AMD EPYC), summing to 40 s.", "VASP, AM05 relaxation, 4 runs (12 atoms): from 6.8 min (12 k-points, 10 steps) to 9.6 min (48 k-points, 4 steps) on 16 vCPUs, summing to 33 min.", "VASP, AM05 single point with band energies (12 atoms, 16 k-points, bands at 72 k-points): 2.9 min on 16 vCPUs (AMD EPYC).", "Together these used 9.9 vCPU-hours."]}}